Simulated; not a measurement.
{"formula": "CdInPS", "space_group": "R3m", "property": "point defect", "of": {"defect": "Tb on Cd's site"}, "method": {"name": "HSE06 supercell at one k-point, with the atoms held where r²SCAN+rVV10 left them after a search in PBEsol, and corrected for its size, with the 4f electrons of Tb held in the core, as many as Tb³⁺ has", "program": "VASP 6.6.1, with our DFT code for the band gap and the permittivities, and pydefect 0.10.1 for the correction", "known_error": "This sort of defect wasn't checked systematically, but donors' levels deeper than 0.1 eV were 0.3 eV from measured ones on average, and anion vacancies' 0.5 eV; any level at which the 4f shell of Tb gains or loses an electron is missing, and so is any charge that needs one."}, "notes": ["Charges from +1 to −1 were calculated, in a supercell of 48 atoms whose images lie 11.0 Å apart. There, at one mean-value k-point, away from Γ, VASP relaxed eleven defect structures with PBEsol, and then, with r²SCAN+rVV10, the best at each charge that the defect held. A relaxation stops, often at its first step in the second functional, once it is predicted to gain under 4 meV more in the first or 8 meV in the second, and that gain is counted. One that runs out of steps may have up to 50 meV left. The size correction (after Kumagai and Oba) uses a static permittivity of 10.6 to 10.8 by axis.", "Only the nearest neighbours are listed, so longer bonds may be left out.", "A shallow level's depth isn't the hybrid's own, since the model takes its mass and permittivity from the study in r²SCAN.", "The remaining notes are on the crystal's structure and ground state.", "The gap in r²SCAN+rVV10 is typically 20 to 30% too narrow, by our tests."], "caution": "Some of these results are doubtful; see the notes after them.", "structure": {"cell": {"a": 4.148, "c": 20.371}, "sites": [["Cd", "3a", 0, 0, 0], ["In", "3a", 0, 0, 0.4966], ["P", "3a", 0, 0, 0.1242], ["S", "3a", 0, 0, 0.6208]], "relaxed_in": "r²SCAN+rVV10", "starting_structure": "a calculated one, made by putting other elements into a structure from the Materials Project or the Crystallography Open Database and relaxing it with the learned potential PET-OMat"}, "values": {"host_band_gap_eV": 1.58, "stable_charges": [1, 0], "transition_levels": [{"charges": "+1/0", "above_valence_band_eV": 1.56, "below_conduction_band_eV": 0.01, "kind": "shallow donor"}]}, "ground_state": {"method": "r²SCAN+rVV10", "program": "our DFT code", "energy_above_hull_meV_per_atom": 12, "magnetic_order": "none"}, "notes_on_the_results": {"notes": ["VASP then ran HSE06 on two of the defect's structures and on the perfect cell, with the atoms held. Those are the states that were stable in r²SCAN or might become so, and the hybrid hasn't tested any other charge. The valence-band top is the perfect cell's highest level, moved by r²SCAN's step from its k-point to the true top, and the gap of 1.6 eV is HSE06's by our DFT code.", "As the Fermi level rises through the gap, the defect's charge goes from +1 to 0. (+1/0) is shallow: no deeper state of its electron was found, and a hydrogen-like model with a calculated band mass of 0.13 free-electron masses binds it by roughly 0.015 eV. No negative state was found to be stable in the gap.", "Counting from the valence-band top, the study from r²SCAN+rVV10's energies, in the same gap, has (+1/0) shallow, about 0.015 eV from the conduction-band bottom by a hydrogen-like model.", "At a charge of +1, it has 3 S at 2.62 Å and 1 P at 2.70 Å, where Cd had 1 P at 2.53 Å and 3 S at 2.57 Å.", "In HSE06 some of the charge is in a band at a charge of 0, so that state is left out.", "The 4f electrons of Tb are held in the core, so any band edge, level or trapping that they would bring is left out. At a charge of −1 the extra electrons spread widely from each of the search's usual starting structures that settled in PBEsol, whose conduction band lies too low. So four distorted starting structures were relaxed again at a k-point where that band lies 0.53 eV higher. The lowest structure that kept those electrons localised was relaxed in r²SCAN+rVV10 at the usual k-point, and kept them there too.", "These further numbers aren't settled. A state at a charge of 0 isn't counted, since some of the charge is in a band. If it is counted, then by HSE06's own states, at +1 and 0, (+1/0) lies 0.70 eV inside the conduction band. The energy of so spread an electron depends on the cell. At its one k-point, the perfect crystal's lowest empty level lies 0.97 eV above the conduction-band bottom, and the electron gains up to 0.11 eV by exchange with itself."]}, "run_times": {"this_property": ["Our DFT code, r²SCAN single point, 2 runs (4 atoms): 5 s (108 k-points) and 9 s (392 k-points) on 4 vCPUs (AMD EPYC).", "Our DFT code, r²SCAN single point with band energies, 2 runs (4 atoms, 108 k-points): 5 s (bands at 3 k-points) and 8 s (bands at 68 k-points) on 4 vCPUs (AMD EPYC).", "Our DFT code, HSE06 single point (4 atoms, 196 k-points): 12 s on 16 vCPUs (AMD EPYC).", "Our DFT code, r²SCAN single point with band energies (4 atoms, 196 k-points, bands at 4 k-points): 5 s on 4 vCPUs (AMD EPYC 9R45).", "Our DFT code, r²SCAN DFPT Γ-point phonons, permittivity and Born charges with their ground state (4 atoms, 256 k-points, 864-point k-mesh for the density and further k-points of its own for the field's response): 62 s on 4 vCPUs (Intel Xeon 6975P-C).", "pydefect, finite-size charge corrections, 12 runs: 2 to 3 s each on 4 vCPUs (AMD EPYC), summing to 35 s.", "Its runs, timed or not, include those on the perfect crystal, and the semilocal search for the defect's structures."]}}